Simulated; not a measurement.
{"formula": "C6H3KN8O9", "space_group": "P-1", "property": "band gap", "method": {"name": "HSE06, without phonons or spin–orbit coupling, but for the values that name the coupling", "program": "dft", "known_error": "In our tests on 150 semiconductors to which it gave 1 to 4 eV, HSE06 missed the measured gap by 0.3 eV on average, and was up to about 1 eV too narrow in ionic ones."}, "notes": ["Coordinates of k are in the reciprocal axes of the conventional cell."], "caution": "The crystal's structure or ground state is in some doubt; see the notes after the results.", "structure": {"cell": {"a": 7.259, "b": 8.772, "c": 10.548, "alpha": 107.11, "beta": 93.77, "gamma": 109.57}, "sites": [["K", "2i", 0.0217, 0.2637, 0.431], ["C", "2i", 0.0436, 0.222, 0.9501], ["C", "2i", 0.1156, 0.2225, 0.0772], ["C", "2i", 0.1619, 0.8307, 0.058], ["C", "2i", 0.3243, 0.8588, 0.1601], ["C", "2i", 0.3371, 0.7766, 0.254], ["C", "2i", 0.4702, 0.1282, 0.6703], ["O", "2i", 0.0709, 0.1851, 0.7315], ["O", "2i", 0.0541, 0.54, 0.1723], ["O", "2i", 0.1966, 0.6157, 0.3807], ["O", "2i", 0.2234, 0.0341, 0.4884], ["O", "2i", 0.2188, 0.5764, 0.6485], ["O", "2i", 0.3148, 0.3835, 0.887], ["O", "2i", 0.3465, 0.3002, 0.2646], ["O", "2i", 0.4096, 0.3051, 0.5661], ["O", "2i", 0.4393, 0.2561, 0.0693], ["N", "2i", 0.0308, 0.8287, 0.8584], ["N", "2i", 0.152, 0.2671, 0.8497], ["N", "2i", 0.1952, 0.8585, 0.9404], ["N", "2i", 0.1884, 0.6364, 0.2707], ["N", "2i", 0.3153, 0.263, 0.1412], ["N", "2i", 0.3625, 0.1582, 0.5675], ["N", "2i", 0.3752, 1.0035, 0.7166], ["N", "2i", 0.5003, 0.0108, 0.8197], ["H", "2i", 0.1792, 0.5541, 0.729], ["H", "2i", 0.3314, 0.9029, 0.9089], ["H", "2i", 0.3627, 0.6185, 0.6668]], "relaxed_in": "r²SCAN+rVV10", "starting_structure": "a measured one from the Crystallography Open Database"}, "values": {"band_gap_eV": 3.06, "gap_type": "indirect, but nearly direct", "valence_top_at": "zone-boundary point k = (0.5, 0, 0)", "conduction_bottom_at": "zone-boundary point k = (0.5, 0, −0.5)", "least_direct_gap_eV": 3.08, "least_direct_gap_at": "zone-boundary point k = (0.5, 0, −0.5)", "band_gap_with_spin_orbit_eV": 3.06}, "ground_state": {"method": "r²SCAN+rVV10", "program": "dft", "energy_above_hull_meV_per_atom": 666, "band_gap_eV": 2.22, "magnetic_order": "none"}, "notes_on_the_results": {"notes": ["Spin–orbit coupling doesn't change the gap in r²SCAN on this structure, and so is taken not to change HSE06's.", "The remaining notes are on the crystal's structure and ground state.", "Its volume ends 7% smaller than in the measured structure from which it began."]}, "run_times": {"this_property": ["HSE06 single point with band energies (54 atoms, 20 k-points, bands at 6 k-points): 42 s on 32 vCPUs (AMD EPYC).", "r²SCAN single point, 2 runs (54 atoms): 13 s (20 k-points) and 32 s (72 k-points) on 16 vCPUs (AMD EPYC).", "r²SCAN single point with band energies, 2 runs (54 atoms, 20 k-points): 22 s (bands at 46 k-points) and 54 s (bands at 94 k-points) on 16 vCPUs (AMD EPYC).", "r²SCAN+SOC single point with band energies (54 atoms, 20 k-points, with a search for the band edges over many further k-points): 36 s on 16 vCPUs (AMD EPYC).", "Together these used 64 vCPU-minutes.", "Of these, the runs added for a study of the band edges with spin–orbit coupling (methods run: r²SCAN, r²SCAN+SOC) used 42 vCPU-minutes.", "A calculation may also rest on runs that weren't added for it."]}}